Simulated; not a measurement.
{"material": "amorphous SiO₂/largely crystalline HfO₂ with an oxide layer of Be, at 3.6×10¹⁴ cations/cm²", "family": "thinner and thicker dipole layers between amorphous silica and largely crystalline hafnia", "design": {"dopant": "Be", "codopant": null, "share": 50, "cations": 4}, "added_cations_1e14_per_cm2": {"Be": 3.63}, "method": "Learned potentials made this structure. NEP89 quenched the two films, and PET-MAD relaxed them, and then, with every mass set to 25 u, melted the middle of the stack at 5000 K, held it at 3200 K for 4.5 ps, cooled it to 1400 K in 9 ps and then to 100 K, and relaxed it. r²SCAN at 500 eV (PAW, Γ point, dipole correction) then relaxed it for up to 12 steps, towards 0.12 eV/Å. Atoms tagged 0 stayed where the potentials put them, and those tagged 2 moved as one body. The undoped stacks' and crystalline oxides' values were calculated beforehand in the DFT code, with the same PAW files. A threshold shift is the vacuum step of a blank, which is the same stack with a layer of HfO₂, less this stack's. The blank's layer has as many cations as this one. What HSE06 adds to the blank is taken from a blank with eight. No cell was tested for whether bonds still join the silica to the hafnia.", "check_against_measurements": "At this dose the method failed its check. With La, Al and Y, mean shifts from the blank were 0.165 V off, where predicting no shift gives 0.166, though the three came out in the measured order. From the stack with no layer, which wasn't the check's zero, they were 0.05 V off. The measured values were interpolated or scaled from other doses, and the other elements and quantities are unchecked at this one. No measured shift was compared for Be.", "limits": "There is no silicon channel, gate metal or fixed charge, and the layer was put at the interface by hand. The potentials have no explicit long-range electrostatics. PET-MAD's energies favour large dipoles more than r²SCAN's do, so it probably exaggerates differences between layers. The slab's free faces can set its gap. The melt's height is fixed by an assumed volume for each oxide, which the added thickness mostly repeats.", "note": "This is one small glass. Its step scatters from glass to glass by 0.6 to 1.2 V, depending on the layer, so only the mean of many is a prediction. A state's shares are as the DFT code divides it among the atoms, and another division would give other shares.", "zero_of_the_shifts": "The blank only adds HfO₂ to HfO₂, which should shift nothing, yet its vacuum step lies 0.21 ± 0.05 V from that of the stack with no layer, for an unknown cause. So the zero of these shifts is unsure by about that much, and those from the blank were mostly more negative than the measured ones.", "threshold_shift_of_all_cells_V": {"mean": 0.007, "standard_error": 0.064, "cells": 128, "mean_from_the_stack_with_no_layer": 0.22}, "r2SCAN": {"vacuum_step_hafnia_less_silica_eV": -0.89, "slab_gap_eV": 4.26, "highest_filled_state_shares": {"Si": 0.01, "O": 0.94, "Hf": 0.05, "Be": 0.0}, "lowest_empty_state_shares": {"Si": 0.0, "O": 0.4, "Hf": 0.59, "Be": 0.0}, "threshold_shift_V": -0.291, "largest_force_left_eV_per_angstrom": 0.084, "dopants": {"Be": {"effective_coordination_number": 2.62, "oxygen_bond_angstrom": 1.528, "share_of_its_oxygens_on_Si": 0.7, "share_of_its_oxygens_on_Hf": 0.4}}, "Si_O_Si_bridges": 42, "oxygens_on_one_Si": 13, "O_O_bonds": 0}, "structure_from_the_learned_potentials": {"cell_angstrom": [10.5, 10.5, 27.0], "elements": "Si Si O O O Si O Si Si O O Si O O Si O O O O O O Si O O Si Si Si Si O O O Si O O O O Si O Si O O O O O Si O O O Si O O Si O Si O O Si O O O Si O Si O O O O O Si O Si O O O O Hf O Hf O Hf O O Hf O Hf Hf O O Hf O O O Hf O Hf O Hf O O O Hf O Hf O Hf Hf O Hf O O O O O O O O O O O O Hf O O O O Hf Hf O O Hf O O O Hf Hf Hf O Hf O O Hf O O O Be Be Be O O O O Be", "tags": "01101100010001111011011010111101100111011111110010010011101000001100010021211111222212222112121221111122111221211121212122121212122221222111221111111111", "positions_angstrom": [[5.265, 9.789, 6.211], [7.467, 5.826, 9.24], [3.59, 9.871, 16.049], [4.364, 3.748, 6.616], [8.576, 5.436, 10.365], [1.155, 6.724, 12.031], [2.082, 4.79, 7.266], [4.171, 7.804, 8.224], [0.012, 1.104, 6.938], [2.929, 9.516, 11.905], [4.382, 6.175, 7.944], [0.307, 8.926, 5.946], [2.952, 1.602, 7.421], [10.24, 1.453, 15.812], [9.324, 8.751, 11.304], [6.188, 2.986, 10.969], [5.18, 8.193, 11.924], [5.263, 8.869, 7.588], [9.804, 3.518, 11.414], [7.511, 3.747, 13.048], [6.665, 4.502, 8.736], [3.687, 8.234, 11.319], [1.842, 2.992, 9.198], [0.81, 10.486, 6.05], [8.888, 1.338, 14.972], [8.231, 9.89, 6.183], [0.193, 5.914, 14.77], [6.543, 7.368, 11.647], [0.705, 5.668, 10.874], [9.52, 4.77, 13.846], [0.596, 0.721, 8.436], [6.246, 2.743, 12.574], [9.357, 6.951, 14.73], [3.448, 6.298, 5.575], [4.139, 8.991, 5.285], [6.566, 6.244, 12.802], [2.537, 0.557, 11.679], [3.619, 1.382, 12.58], [2.056, 1.378, 8.754], [2.707, 7.021, 11.716], [9.363, 8.306, 9.739], [5.227, 9.686, 18.114], [6.49, 6.821, 10.094], [2.637, 3.684, 11.807], [10.018, 4.743, 10.326], [1.106, 0.994, 12.16], [1.498, 8.148, 5.155], [10.365, 4.466, 8.743], [9.129, 3.512, 12.889], [6.758, 9.815, 5.524], [2.825, 8.132, 7.366], [5.581, 3.586, 9.584], [8.307, 6.558, 8.036], [2.994, 7.885, 5.758], [3.872, 8.207, 9.725], [2.762, 0.761, 10.044], [3.363, 2.955, 13.017], [8.932, 0.849, 6.575], [9.359, 10.304, 11.583], [9.318, 9.075, 5.257], [3.603, 5.219, 6.836], [0.397, 2.699, 6.827], [4.455, 2.186, 7.222], [5.073, 0.924, 6.385], [4.192, 4.321, 9.799], [0.099, 7.958, 11.991], [5.297, 2.321, 8.621], [10.45, 8.149, 7.365], [1.056, 3.74, 7.936], [7.89, 8.226, 11.895], [9.045, 8.014, 8.194], [8.076, 9.159, 7.616], [2.111, 5.661, 21.785], [4.425, 1.681, 15.822], [9.107, 5.661, 21.782], [8.958, 8.627, 16.224], [7.576, 1.945, 15.832], [3.927, 5.927, 17.714], [9.106, 7.089, 17.51], [7.593, 0.829, 17.827], [9.1, 2.852, 21.841], [2.106, 0.41, 21.791], [0.358, 1.702, 21.419], [0.362, 0.449, 19.836], [7.658, 5.845, 14.346], [9.114, 9.54, 20.322], [9.112, 0.412, 21.793], [0.357, 3.175, 20.033], [3.859, 6.951, 21.417], [7.069, 4.723, 15.924], [5.713, 7.008, 17.864], [5.609, 8.101, 21.844], [7.412, 5.846, 17.703], [5.604, 0.41, 21.778], [2.12, 8.435, 16.657], [7.367, 0.444, 19.835], [2.11, 4.288, 20.314], [9.115, 4.703, 18.212], [2.034, 4.535, 18.075], [5.654, 9.898, 14.682], [5.718, 3.183, 16.451], [9.219, 9.758, 18.152], [9.104, 4.286, 20.316], [7.345, 5.697, 19.835], [0.357, 5.812, 17.744], [3.864, 0.661, 17.696], [2.066, 1.795, 17.378], [5.602, 4.29, 20.318], [2.111, 2.853, 21.842], [3.84, 7.32, 16.195], [2.109, 8.103, 21.843], [0.928, 6.908, 15.95], [2.131, 9.857, 18.184], [9.216, 1.797, 18.158], [7.364, 8.421, 20.032], [9.391, 1.993, 13.456], [5.604, 5.659, 21.796], [0.354, 9.446, 16.25], [3.847, 0.442, 19.83], [0.464, 4.634, 15.889], [5.61, 9.532, 20.314], [5.602, 2.851, 21.842], [2.132, 7.076, 18.135], [3.86, 8.417, 20.024], [5.75, 1.822, 17.931], [3.854, 1.701, 21.411], [2.124, 3.412, 16.209], [3.856, 3.165, 20.017], [5.716, 4.471, 18.14], [7.358, 6.95, 21.419], [0.362, 8.421, 20.022], [0.364, 5.698, 19.83], [7.352, 3.171, 20.023], [0.267, 0.614, 17.639], [0.362, 6.954, 21.413], [2.111, 9.539, 20.316], [3.863, 5.694, 19.833], [5.537, 8.581, 16.383], [4.942, 3.404, 13.336], [7.09, 7.343, 15.645], [7.355, 1.704, 21.413], [9.114, 8.101, 21.845], [3.952, 4.338, 16.328], [8.411, 10.33, 14.535], [2.93, 3.827, 10.378], [4.479, 0.296, 15.082], [10.152, 0.821, 12.305], [2.437, 3.081, 14.322], [6.617, 1.288, 13.071], [1.188, 6.082, 13.512], [7.303, 9.63, 16.741], [6.862, 0.08, 13.985]]}, "structure_after_r2SCAN": {"cell_angstrom": [10.5, 10.5, 27.0], "elements": "Si Si O O O Si O Si Si O O Si O O Si O O O O O O Si O O Si Si Si Si O O O Si O O O O Si O Si O O O O O Si O O O Si O O Si O Si O O Si O O O Si O Si O O O O O Si O Si O O O O Hf O Hf O Hf O O Hf O Hf Hf O O Hf O O O Hf O Hf O Hf O O O Hf O Hf O Hf Hf O Hf O O O O O O O O O O O O Hf O O O O Hf Hf O O Hf O O O Hf Hf Hf O Hf O O Hf O O O Be Be Be O O O O Be", "tags": "01101100010001111011011010111101100111011111110010010011101000001100010021211111222212222112121221111122111221211121212122121212122221222111221111111111", "positions_angstrom": [[5.265, 9.789, 6.211], [7.489, 5.81, 9.235], [3.703, 9.668, 15.894], [4.364, 3.748, 6.616], [8.592, 5.406, 10.371], [1.229, 6.602, 11.986], [2.082, 4.79, 7.266], [4.171, 7.804, 8.224], [0.012, 1.104, 6.938], [2.935, 9.411, 11.876], [4.382, 6.175, 7.944], [0.307, 8.926, 5.946], [2.952, 1.602, 7.421], [10.374, 1.291, 15.687], [9.37, 8.629, 11.316], [6.195, 2.95, 10.933], [5.217, 8.103, 11.936], [5.263, 8.869, 7.588], [9.798, 3.376, 11.293], [7.583, 3.589, 12.996], [6.665, 4.502, 8.736], [3.734, 8.15, 11.309], [1.842, 2.985, 9.2], [0.81, 10.486, 6.05], [9.006, 1.184, 14.875], [8.231, 9.89, 6.183], [0.277, 5.736, 14.667], [6.576, 7.276, 11.641], [0.753, 5.528, 10.865], [9.618, 4.622, 13.702], [0.596, 0.721, 8.436], [6.313, 2.602, 12.51], [9.445, 6.763, 14.614], [3.448, 6.298, 5.575], [4.139, 8.991, 5.285], [6.587, 6.054, 12.685], [2.593, 0.46, 11.625], [3.716, 1.24, 12.506], [2.056, 1.378, 8.754], [2.769, 6.909, 11.638], [9.371, 8.243, 9.742], [5.335, 9.48, 17.965], [6.522, 6.823, 10.066], [2.735, 3.552, 11.794], [10.017, 4.678, 10.312], [1.17, 0.91, 12.113], [1.498, 8.148, 5.155], [10.365, 4.466, 8.743], [9.191, 3.356, 12.792], [6.758, 9.815, 5.524], [2.825, 8.132, 7.366], [5.579, 3.588, 9.575], [8.307, 6.558, 8.036], [2.994, 7.885, 5.758], [3.915, 8.216, 9.721], [2.795, 0.711, 9.999], [3.458, 2.796, 12.984], [8.932, 0.849, 6.575], [9.425, 10.179, 11.578], [9.318, 9.075, 5.257], [3.603, 5.219, 6.836], [0.397, 2.699, 6.827], [4.455, 2.186, 7.222], [5.073, 0.924, 6.385], [4.189, 4.326, 9.774], [0.155, 7.821, 11.964], [5.297, 2.321, 8.621], [10.45, 8.149, 7.365], [1.056, 3.74, 7.936], [7.946, 8.094, 11.94], [9.045, 8.014, 8.194], [8.076, 9.159, 7.616], [2.223, 5.447, 21.638], [4.557, 1.466, 15.68], [9.219, 5.447, 21.635], [9.071, 8.444, 16.083], [7.692, 1.778, 15.713], [4.036, 5.733, 17.569], [9.184, 6.891, 17.364], [7.694, 0.633, 17.697], [9.212, 2.637, 21.694], [2.218, 0.196, 21.644], [0.47, 1.488, 21.272], [0.474, 0.235, 19.689], [7.729, 5.678, 14.213], [9.225, 9.326, 20.175], [9.224, 0.198, 21.646], [0.469, 2.961, 19.886], [3.971, 6.736, 21.271], [7.154, 4.541, 15.777], [5.829, 6.808, 17.706], [5.72, 7.886, 21.698], [7.517, 5.634, 17.574], [5.716, 0.196, 21.631], [2.235, 8.234, 16.517], [7.478, 0.229, 19.688], [2.222, 4.074, 20.167], [9.223, 4.5, 18.069], [2.109, 4.341, 17.948], [5.788, 9.722, 14.536], [5.807, 2.988, 16.309], [9.332, 9.558, 18.002], [9.216, 4.072, 20.169], [7.457, 5.483, 19.688], [0.436, 5.634, 17.618], [3.983, 0.458, 17.551], [2.186, 1.59, 17.278], [5.714, 4.076, 20.171], [2.223, 2.638, 21.695], [3.949, 7.112, 16.047], [2.221, 7.889, 21.697], [1.009, 6.722, 15.844], [2.247, 9.644, 18.042], [9.33, 1.584, 18.02], [7.475, 8.207, 19.886], [9.482, 1.852, 13.359], [5.716, 5.444, 21.649], [0.466, 9.263, 16.104], [3.959, 0.227, 19.683], [0.517, 4.449, 15.767], [5.722, 9.318, 20.168], [5.713, 2.637, 21.695], [2.25, 6.882, 18.0], [3.972, 8.203, 19.878], [5.852, 1.631, 17.802], [3.966, 1.487, 21.264], [2.172, 3.219, 16.137], [3.968, 2.951, 19.87], [5.829, 4.269, 18.0], [7.47, 6.736, 21.273], [0.474, 8.207, 19.876], [0.475, 5.484, 19.684], [7.463, 2.957, 19.876], [0.387, 0.409, 17.507], [0.474, 6.74, 21.266], [2.222, 9.324, 20.169], [3.975, 5.48, 19.687], [5.645, 8.389, 16.229], [5.034, 3.228, 13.339], [7.175, 7.178, 15.463], [7.466, 1.49, 21.267], [9.226, 7.886, 21.698], [4.022, 4.118, 16.23], [8.534, 10.185, 14.42], [2.946, 3.806, 10.373], [4.595, 0.092, 14.941], [10.224, 0.707, 12.265], [2.513, 2.867, 14.269], [6.715, 1.128, 12.918], [1.304, 5.928, 13.442], [7.413, 9.429, 16.611], [6.984, -0.071, 13.854]]}, "run_times": ["melt and quench of 2 cells with the learned potential PET-MAD, 64 runs (152 atoms): 2,042 to 4,110 s each on 4 vCPUs (AMD EPYC, Intel Xeon).", "r²SCAN relaxation, 128 runs (152 atoms): 95 to 919 s each on 16 vCPUs (AMD EPYC, Intel Xeon).", "HSE06 single point, 4 runs (152 atoms): 384 to 696 s each on 16 vCPUs (AMD EPYC, Intel Xeon)."]}